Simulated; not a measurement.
{"formula": "Ag6ZnGa2", "space_group": "C2/m", "property": "Bader charges", "method": {"name": "r²SCAN, with Bader's analysis of the density", "program": "our DFT code", "known_error": "In our tests on over 100 crystals, our DFT code's and VASP's mean charges of an element differed by 0.01 e in the median, and by about 0.3 e at most, in perchlorates, where our DFT code's match a calculation with all the electrons."}, "notes": ["A Bader charge is not an oxidation state: in a salt it's usually smaller, and in an alloy it also counts how the atoms share the space.", "Our own script averages the atoms' charges, and gives any maximum of the density on a bond between two like atoms of a non-metal or metalloid to those atoms.", "Electrons between the atoms, as in an electride, count as an atom's unless the density has a maximum there."], "structure": {"cell": {"a": 9.757, "b": 4.598, "c": 8.178, "beta": 125.28}, "sites": [["Ag", "4i", 0.2058, 0, 0.883], ["Ag", "4i", 0.3218, 0, 0.3332], ["Ag", "4i", 0.4459, 0, 0.7824], ["Zn", "2a", 0, 0, 0], ["Ga", "4i", 0.1107, 0, 0.4485]], "relaxed_in": "r²SCAN", "starting_structure": "a calculated one from the Alexandria database"}, "values": {"mean_charges_e": {"Ag": -0.13, "Zn": 0.33, "Ga": 0.23}, "mean_basin_volumes_Å3": {"Ag": 17.6, "Zn": 13.5, "Ga": 15.3}}, "ground_state": {"method": "r²SCAN", "program": "our DFT code", "energy_above_hull_meV_per_atom": 48, "magnetic_order": "none"}, "run_times": {"this_property": ["Our DFT code, r²SCAN single point with Bader charges (9 atoms, 576 k-points): 17 s on 16 vCPUs (AMD EPYC)."]}}